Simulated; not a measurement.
{"formula": "Ca2Bi2O5", "space_group": "P2_1/c", "property": "vacancy", "of": {"defect": "O vacancy", "site": ["O", "4e", 0.3104, 0.6779, 0.9396], "charge": 0}, "method": {"name": "r²SCAN supercell, relaxed in a fixed cell", "program": "dft", "known_error": "In 25 pure metals the vacancy's energy was 0.3 eV from the measured one on average and up to 1.1 eV off, and O's in twelve oxides 0.8 eV and up to 1.9; no alloy or metallic compound was checked, and of magnetic compounds only two oxides, whose O vacancies were 0.3 and 0.9 eV too high."}, "notes": ["It is in a supercell of 72 atoms that repeats every 10.6 Å.", "In the compound the chemical potential of O is at most its element's, and wherever it is lower, the vacancy costs less by as much.", "Only the neutral defect was calculated, though in a crystal with a gap a charged one may cost less.", "An element's sites are numbered in the order in which the structure lists them.", "The values leave out spin–orbit coupling.", "The remaining notes are on the crystal's structure and ground state.", "With spin–orbit coupling a gap in r²SCAN is usually too narrow, so it needn't be nearer the real one than the gap without."], "values": {"formation_energy_with_its_atom_put_in_its_element_eV": 3.52, "the_same_with_no_atom_moved_eV": 4.03, "element_as": "O₂ molecules", "change_of_net_moment_muB": 0.0}, "structure": {"cell": {"a": 7.034, "b": 6.665, "c": 6.243, "beta": 104.15}, "sites": [["Ca", "4e", 0.3892, 0.0811, 0.2093], ["Bi", "4e", 0.1235, 0.6187, 0.2297], ["O", "2a", 0, 0, 0], ["O", "4e", 0.3104, 0.6779, 0.9396], ["O", "4e", 0.3339, 0.1041, 0.8197]], "relaxed_in": "r²SCAN", "starting_structure": "a guess, made by putting other elements into another crystal's structure, and relaxing or resizing it with learned potentials"}, "ground_state": {"method": "r²SCAN", "program": "dft", "energy_above_hull_meV_per_atom": 51, "magnetic_order": "none"}, "notes_on_the_results": {"notes": ["Of the sites that DFT relaxed, the cheapest is O2.", "Relaxing moves the nearest atoms: 2 Bi by between 0.09 Å inwards and 0.05 Å outwards; 1 Ca by 0.27 Å outwards.", "The crystal's gap in r²SCAN is 2.35 eV, and the vacancy leaves 2.0 electrons in it, about 0.9 eV above the valence band.", "A learned potential (PET-OMat) gave DFT its first guesses, and found no other low minimum by pushing the atoms around this vacancy. From the undistorted crystal, DFT reached the same energy. Also relaxed: O1 from a pushed guess, 0.02 eV higher (its largest move is Bi's 0.41 Å, its shortest new contact is Ca–O at 2.49 Å and its highest filled level lies about 1.1 eV above the valence band); O1 from its first guess, 0.21 eV higher (its largest move is Bi's 0.34 Å and its highest filled level lies about 0.7 eV above the valence band); O3, 0.50 eV higher (its largest move is O's 0.55 Å and its highest filled level lies about 0.9 eV above the valence band).", "The remaining notes are on the crystal's structure and ground state.", "Another structure of this formula, one from the Materials Project in space group P-1, lies 44 meV per atom below the crystal.", "Without spin–orbit coupling, a wide gap in r²SCAN of an oxide of Bi is typically within about 10% of the measured edge of absorption."]}, "run_times": {"this_property": ["The learned potential PET-OMat, relaxations of a supercell with a vacancy (71 atoms, 3 defect positions): 68 s on 16 vCPUs (Intel Xeon).", "r²SCAN relaxation in a fixed cell, 8 runs (9 k-points): from 47 s (71 atoms, 9 steps) to 3.1 min (71 atoms, 11 steps) on 16 vCPUs (Intel Xeon), summing to 13 min.", "r²SCAN single point, 20 runs: from 21 s (71 atoms, 9 k-points) to 2.0 min (71 atoms, 9 k-points, spin-polarised) on 16 vCPUs, summing to 20 min.", "r²SCAN single point, 2 runs (18 atoms): 39 s (72 k-points) and 39 s (36 k-points) on 4 vCPUs (Intel Xeon).", "Together these used 9.2 vCPU-hours.", "Its runs, timed or not, include those on the perfect crystal, but not any shared ones behind its element's energy."]}}